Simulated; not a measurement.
{"formula": "Tl4O3", "space_group": "P2_1/m", "property": "lattice thermal conductivity", "of": {"temperature_K": 600}, "method": {"name": "the phonons' Boltzmann equation with three-phonon, four-phonon and isotope scattering, and wave-like tunnelling between branches, on forces from r²SCAN+rVV10", "program": "The DFT code, phono3py 4.13 and FourPhonon 1.3, with our own scripts for the force constants", "known_error": "In our tests near 300 K, some in PBEsol, crystals that were too anharmonic for this method or had imaginary modes came out at 0.3 to 4 times the measured value."}, "notes": ["An element's sites are numbered in the order in which the structure lists them.", "Wavevectors q are in the reciprocal axes of the conventional cell.", "The vibrations are calculated without spin–orbit coupling, which can shift them with such heavy atoms."], "caution": "Some of these results are doubtful; see the notes after them.", "values": {"conductivity_W_per_m_K": null}, "structure": {"cell": {"a": 7.572, "b": 3.473, "c": 10.874, "beta": 109.25}, "sites": [["Tl", "2e", 0.075, 0.25, 0.3912], ["Tl", "2e", 0.2763, 0.25, 0.8671], ["Tl", "2e", 0.5663, 0.25, 0.3668], ["Tl", "2e", 0.8044, 0.25, 0.8552], ["O", "2e", 0.1354, 0.25, 0.6111], ["O", "2e", 0.7213, 0.25, 0.5984], ["O", "2e", 0.9767, 0.25, 0.174]], "relaxed_in": "r²SCAN+rVV10", "starting_structure": "a calculated one from the Materials Project"}, "ground_state": {"method": "r²SCAN+rVV10", "program": "dft", "energy_above_hull_meV_per_atom": 0, "magnetic_order": "none"}, "notes_on_the_results": {"notes": ["The conductivity isn't settled, since in displacements as large as thermal motion's at 600 K the cubic forces are 33.7% of the harmonic ones, and we trust force constants of the lattice at rest only up to 30%. The fitted force constants give no imaginary phonon.", "Its phonons' widths are on average 23.6% of their frequencies, counting none as over 100%, where we trust this perturbation theory only up to 8%. Without four-phonon scattering, whose calculated rates are unsure once they are so high, the mean width would be 15.3%. Much of the heat would pass by tunnelling between modes, which this method overestimates in a crystal of weakly bound layers, chains or molecules. The solution itself came to 0.56 W/(m K), as a mean over directions. That and the figures below may be far off, and count as no values. In our tests, crystals that were too anharmonic mostly came out at 0.4 to 0.9 times their measured conductivities, but CuI at 4 times. The force constants were fitted to the forces in 100 randomly displaced supercells, with Born charges found by perturbation theory with r²SCAN.", "By direction, the solution came to 0.48 W/(m K) along a, 0.74 along b and 0.48 along c. The lowest isn't settled, since much of it is tunnelling between modes, which this method overestimates across weakly bound layers or chains. The middle principal value, 0.48, may be too high, since 77% of it is tunnelling between modes, which this method overestimates across weakly bound chains or molecules.", "The heat capacity is 2.11 MJ/(m³ K). In displacements as large as classical thermal motion's, the cubic forces are 34% of the harmonic ones. The strongest bonds set that figure, which says little of a loosely held atom. Over all the modes, most of which carry little heat, the phonons' widths are on average 23.6% of their frequencies, and would be 15.3% without four-phonon scattering. Four-phonon collisions make 32% of the scattering of those that carry the heat.", "Half of the heat is carried by phonons below 48 cm⁻¹, and nine tenths below 310, in a spectrum that reaches 430 and whose widest gap runs from 149 to 173. Half is carried by free paths of over 0.71 nm, in modes that hold 5.5% of the heat capacity. Half is carried by phonons that are faster than 1.1 km/s, and half by those that live longer than 0.88 ps. These medians follow whichever modes still carry the heat, so more scattering can raise them.", "By frequency, in steps of 50 cm⁻¹ from zero, the shares of the heat are 52, 23, 5, 1, 5, 3, 6 and 5%, with 1% above 400. By branch, counted from the lowest at each wavevector, the first 6 carry 13, 16, 9, 2, 3 and 2%, and the other 36 together 55%.", "These are the 8 modes with the largest shares of the heat on this mesh of 595 wavevectors, each with its number of equivalent wavevectors, its frequency, speed and lifetime, and their joint share: branch 1 at q = (0, 1/17, 0), ×2, 6 cm⁻¹, 1.2 km/s, 38 ps, 2.4%; branch 3 at q = (0, 0, 1/5), ×2, 14 cm⁻¹, 2.0 km/s, 8.1 ps, 1.7%; branch 3 at q = (0, 1/17, 0), ×2, 16 cm⁻¹, 2.7 km/s, 4.9 ps, 1.6%; branch 1 at q = (1/7, 1/17, 0), ×4, 10 cm⁻¹, 1.2 km/s, 12 ps, 1.5%; branch 1 at q = (0, 0, 1/5), ×2, 7 cm⁻¹, 0.93 km/s, 34 ps, 1.5%; branch 2 at q = (0, 0, 1/5), ×2, 8 cm⁻¹, 1.1 km/s, 24 ps, 1.5%; branch 2 at q = (1/7, 0, 0), ×2, 9 cm⁻¹, 1.3 km/s, 16 ps, 1.4%; branch 2 at q = (1/7, 1/17, 0), ×4, 11 cm⁻¹, 1.2 km/s, 11 ps, 1.4%. The modes nearest Γ also stand for the longer waves that the mesh misses, so their shares, and those of the lowest frequencies, depend on the mesh. The four-phonon rates are sampled at random, so the lifetime and share of a mode that is scattered mostly that way can be far off.", "It would be 22% higher without four-phonon scattering, the same with one isotope of each element, and the same by relaxation times, which treat every collision as resisting the flow. Tunnelling between modes gives 66% of it, or 0.37 W/(m K), which is left out of the shares of the heat above. Our own correction for the longest sound waves, which phono3py's mesh samples poorly, gives 3% of the conductivity. In grains of 100 nm, whose walls scatter every phonon, it is 0.55 W/(m K), or 98% as much. That includes 0.37 W/(m K) of tunnelling, which was calculated again with the walls' scattering added to the modes' widths. Of the heat in those grains, tunnelling aside, half is carried below 50 cm⁻¹ and nine tenths below 316, and the lowest three branches carry 35%. Tunnelling isn't calculated again for the mean values without four-phonon scattering and with one isotope of each element, but is held at 0.37 W/(m K).", "By the fitted force constants, the lowest optical mode at Γ is 29 cm⁻¹, with 95% of its kinetic energy on Tl (43% on Tl3 and 27% on Tl4); and the lowest mode of the waves that double the cell, at q = (0, 0, 1/2), is 12 cm⁻¹, moving the atoms mostly along b, with 94% of its kinetic energy on Tl (28% on Tl3 and 27% on Tl1). Under 40 cm⁻¹ the fit can be off by tens of cm⁻¹, and can hide a weak instability. A mode can be low because its atoms are heavy, so these shares needn't show which atom is held most loosely.", "At 600 K its phonons are strongly damped. Heat then also shifts their frequencies, which is left out, and can change the value by a third or more.", "Its harmonic spectrum, by frozen waves, leaves it unsettled whether any mode is imaginary.", "The remaining notes are on the crystal's structure and ground state.", "At its size, the gap in r²SCAN+rVV10 is typically 20 to 40% too narrow, by our tests, and can be under half the real one."]}, "run_times": {"this_property": ["Drawing of randomly displaced supercells: 2 s on 4 vCPUs (AMD EPYC).", "r²SCAN+rVV10 single point, 104 runs: from 6 s (42 atoms, 2×2×2 k-mesh) to 34 s (70 atoms, 18 k-points) on 16 vCPUs, summing to 25 min.", "r²SCAN DFPT permittivity and Born charges with their ground state (14 atoms, 96 k-points, further k-points of its own for the field's response): 2.0 min on 16 vCPUs (AMD EPYC).", "phono3py and FourPhonon, phonon Boltzmann transport with three-phonon scattering and randomly sampled four-phonon processes, after a fit of force constants to given forces (14 atoms, 595 three-phonon q-points): 5.8 min on 16 vCPUs (AMD EPYC).", "Together these used 8.7 vCPU-hours."]}}